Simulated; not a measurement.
{"formula": "Er5Mg24", "space_group": "I-43m", "property": "Bader charges", "method": {"name": "r²SCAN, with Bader's analysis of the density", "program": "our DFT code", "known_error": "In our tests on ten compounds of lanthanides with 4f in the core, our DFT code's charge on the lanthanide was 0.03 to 0.08 e higher than VASP's, and no other element's differed by more."}, "notes": ["Sites are numbered by element in the order of the structure's list, and are given only where an element's atoms differ by 0.05 e or more.", "A Bader charge is not an oxidation state: in a salt it's usually smaller, and in an alloy it also counts how the atoms share the space.", "Our own script averages the atoms' charges, and gives any maximum of the density on a bond between two like atoms of a non-metal or metalloid to those atoms.", "Electrons between the atoms, as in an electride, count as an atom's unless the density has a maximum there.", "The remaining notes are on the crystal's structure and ground state.", "Er is calculated as trivalent, with its 4f electrons held in the core, so their moment and levels are left out. Its PAW file is pslibrary's, regenerated with an added f projector that was set by agreement with VASP."], "caution": "Some of these results are doubtful; see the notes after them.", "structure": {"cell": {"a": 11.189}, "sites": [["Er", "2a", 0, 0, 0], ["Er", "8c", 0.1864, 0.1864, 0.1864], ["Mg", "24g", 0.0902, 0.0902, 0.7189], ["Mg", "24g", 0.1436, 0.1436, 0.467]], "relaxed_in": "r²SCAN", "starting_structure": "a calculated one from the Materials Project"}, "values": {"mean_charges_e": {"Er": 0.82, "Mg": null}, "charges_of_unlike_sites_e": {"Er1": 1.0, "Er2": 0.78}, "mean_basin_volumes_Å3": {"Er": 25.2, "Mg": 20.3}, "electrons_outside_the_atoms_per_formula_unit": null}, "ground_state": {"method": "r²SCAN", "program": "our DFT code", "energy_above_hull_meV_per_atom": 0, "magnetic_order_without_4f_moments": "none"}, "notes_on_the_results": {"notes": ["The density has maxima away from the nuclei, whose 8.88 electrons per formula unit belong to no atom.", "Some are so faint that a small change of the density could remove them. Mg has +0.20 e with them and about −0.17 without, so its charge is not settled.", "The basins leave out 12% of the cell, where the density is under 0.001 electrons per bohr³ or belongs to no atom."]}, "run_times": {"this_property": ["Our DFT code, r²SCAN single point with Bader charges (29 atoms, 5×5×5 k-mesh): 57 s on 16 vCPUs (AMD EPYC)."]}}